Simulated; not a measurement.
{"formula": "C28H28Br2Cd2N4O10", "space_group": "P-1", "property": "surface energy and band edges", "of": {"face": "(0 0 1)", "terminations": ["H3N (out of CH4N), with C at 0.50 Å, C at 0.61 Å, C at 0.80 Å, H at 0.99 Å, H at 1.08 Å, H (out of HBr) at 1.56 Å and C at 1.72 Å beneath it as cut", "Br (out of HBr), with CH (out of CH4N) at 1.58 Å, H at 1.79 Å, C at 2.07 Å, C at 2.18 Å, O at 2.51 Å, 2 H at 2.75 Å, O at 3.12 Å, 2 C at 3.24 Å, 2 O at 3.49 Å, Cd at 3.62 Å, C3HO at 3.80 Å, C3HO at 4.61 Å, Cd at 4.79 Å, 2 O at 4.92 Å, 2 C at 5.16 Å, O at 5.28 Å, 2 H at 5.66 Å, O at 5.90 Å, C at 6.23 Å, C at 6.34 Å, H at 6.62 Å, CH4N at 6.87 Å, C at 7.39 Å, C at 7.50 Å, C at 7.69 Å, H at 7.88 Å, H at 7.97 Å, HBr at 8.43 Å and C at 8.61 Å beneath it as cut"]}, "method": {"name": "r²SCAN+rVV10 on a slab", "program": "dft"}, "notes": ["The cut isn't flat, but goes round some atoms.", "The cut breaks 1.3 N–Cd (2.27 Å) bonds per nm², for the two new faces together.", "The slab's two sides differ, so its energy and stress are their means, and any pair of numbers is in the order of the terminations.", "The slab is bare and stoichiometric. A learned potential (PET-OMat) chose its cut and starting positions, from which r²SCAN+rVV10 relaxed it, with its middle held.", "The remaining notes are on the crystal's structure and ground state.", "The gap in r²SCAN+rVV10 is typically 20 to 30% too narrow, by our tests."], "caution": "Some of these results are doubtful; see the notes after them.", "structure": {"cell": {"a": 8.27, "b": 10.043, "c": 11.016, "alpha": 72.86, "beta": 75.38, "gamma": 65.91}, "sites": [["N", "2i", 0.028, 0.4171, 0.2486], ["N", "2i", 0.1865, 0.461, 0.059], ["H", "2i", 0.0573, 0.2912, 0.759], ["H", "2i", 0.0428, 0.2008, 0.2438], ["H", "2i", 0.0797, 0.7414, 0.092], ["H", "2i", 0.1742, 0.6534, 0.2354], ["H", "2i", 0.1617, 0.0698, 0.5445], ["H", "2i", 0.244, 0.2559, 0.0043], ["H", "2i", 0.2183, 0.6522, 0.9349], ["H", "2i", 0.2575, 0.5059, 0.8618], ["H", "2i", 0.5018, 0.3934, 0.641], ["H", "2i", 0.4483, 0.5566, 0.6387], ["H", "2i", 0.4588, 0.4763, 0.147], ["H", "2i", 0.4632, 0.6441, 0.0413], ["H", "2i", 0.4648, 0.756, 0.7321], ["H", "2i", 0.4938, 0.8381, 0.2482], ["Cd", "2i", 0.1474, 0.5723, 0.5562], ["C", "2i", 0.0718, 0.6626, 0.1837], ["C", "2i", 0.0807, 0.2959, 0.1941], ["C", "2i", 0.0941, 0.5157, 0.165], ["C", "2i", 0.1792, 0.3218, 0.0765], ["C", "2i", 0.2675, 0.3088, 0.4639], ["C", "2i", 0.2472, 0.8192, 0.462], ["C", "2i", 0.2655, 0.0614, 0.4615], ["C", "2i", 0.2797, 0.5315, 0.944], ["C", "2i", 0.3239, 0.9396, 0.4048], ["C", "2i", 0.3392, 0.172, 0.4108], ["C", "2i", 0.4534, 0.93, 0.295], ["C", "2i", 0.4753, 0.1595, 0.3051], ["C", "2i", 0.4723, 0.96, 0.7522], ["C", "2i", 0.4791, 0.4776, 0.9473], ["O", "2i", 0.1174, 0.3385, 0.5374], ["O", "2i", 0.1558, 0.8147, 0.5713], ["O", "2i", 0.2809, 0.7226, 0.3963], ["O", "2i", 0.3547, 0.3942, 0.4334], ["O", "2i", 0.396, 0.4795, 0.6626], ["Br", "2i", 0.2987, 0.9695, 0.9041]], "relaxed_in": "r²SCAN+rVV10", "starting_structure": "a measured one from the Crystallography Open Database", "slab": {"atoms": 222, "thickness_A": 31.2, "surface_cell": {"a": 8.27, "b": 10.04, "gamma": 65.9}}}, "values": {"mean_surface_energy_J_per_m2": null, "ionisation_energy_eV": null, "electron_affinity_eV": null}, "ground_state": {"method": "r²SCAN+rVV10", "program": "dft", "energy_above_hull_meV_per_atom": 191, "magnetic_order": "none"}, "notes_on_the_results": {"notes": ["More than 3.5 Å below the face, neighbouring atoms move 0.6 Å against each other as the slab relaxes, so it may no longer be a piece of this crystal. So its figures are unreliable, and none is given as a value.", "The remaining notes are on the crystal's structure and ground state.", "Its volume ends 6% smaller than in the measured structure from which it began. The calculation leaves out thermal and zero-point expansion."], "on_the_method": {"known_error": "None applies, since it gives no value."}}, "run_times": {"this_property": ["The learned potential PET-OMat, first guess at the structure, which DFT may not use (74 atoms): 46 s on 4 vCPUs (AMD EPYC).", "The learned potential PET-OMat, screening and relaxations of candidate slabs, 6 runs: from 9 s (at most 128 atoms) to 18 min (at most 200 atoms, 8 faces) on 16 vCPUs (AMD EPYC), summing to 37 min.", "r²SCAN+rVV10 relaxation in a fixed cell, 8 runs (4 k-points, cell with vacuum): from 1.8 min (222 atoms, 12 steps) to 6.9 min (148 atoms, 21 steps) on 16 vCPUs, summing to 34 min.", "r²SCAN+rVV10 single point, 15 runs: from 10 s (74 atoms, 18 k-points) to 2.7 min (222 atoms, 6 k-points, cell with vacuum) on 16 vCPUs, summing to 18 min.", "r²SCAN+rVV10 single point with band energies, 6 runs: from 7 s (74 atoms, 8 k-points, bands at 1 k-point) to 4.7 min (222 atoms, 6 k-points, bands at 17 k-points, cell with vacuum) on 16 vCPUs, summing to 13 min.", "HSE06 single point with band energies (74 atoms, 8 k-points, bands at 2 k-points): 40 s on 32 vCPUs (AMD EPYC).", "HSE06 single point, 3 runs (148 atoms, cell with vacuum): from 61 s (2 k-points) to 5.1 min (4 k-points) on 16 vCPUs, summing to 11 min.", "Together these used 30 vCPU-hours.", "These runs were for 4 cuts of its faces together."]}}